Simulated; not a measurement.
{"formula": "CsCd2InCl6", "space_group": "Cmcm", "property": "electric field gradients and quadrupole couplings", "method": {"name": "r²SCAN+rVV10", "program": "dft", "known_error": "In our tests on 74 crystals, 83 quadrupole couplings of various elements lay typically 10% from the measured ones, and within 25% four times in five, though small ones can be far off."}, "notes": ["The gradients are for atoms at rest. Vzz is the tensor's principal value of largest size. A coupling is the size of eQVzz/h, for the isotope's tabulated quadrupole moment Q (Stone, IAEA, INDC(NDS)-0833, 2021). A site's number counts its element's sites in the structure's order.", "Spin–orbit coupling is left out, which can move the gradients at and beside In. In our tests it moved some heavy elements' by next to nothing, and Bi's in Bi₂Se₃ by over half.", "The remaining notes are on the crystal's structure and ground state.", "The gap of a halide in r²SCAN+rVV10 is typically 25 to 35% too narrow, by our tests."], "caution": "Some of these results are doubtful; see the notes after them.", "values": {"sites": {"Cs": {"Vzz_1e21_V_per_m2": -3.08, "asymmetry": 0.83, "isotope": "133Cs", "quadrupole_coupling_size_MHz": 0.256, "highest_NQR_line_MHz": 0.051}, "Cd": {"Vzz_1e21_V_per_m2": -17.8, "asymmetry": 0.06}, "In": {"Vzz_1e21_V_per_m2": -1.41, "asymmetry": 0.86, "isotope": "115In", "quadrupole_coupling_size_MHz": 26.3, "highest_NQR_line_MHz": 4.11}, "Cl1": {"Vzz_1e21_V_per_m2": 11.7, "asymmetry": 0.11, "Vzz_axis": "towards a neighbouring Cd", "isotope": "35Cl", "quadrupole_coupling_size_MHz": 23.1, "highest_NQR_line_MHz": 11.6}, "Cl2": {"Vzz_1e21_V_per_m2": 12.0, "asymmetry": 0.14, "Vzz_axis": "towards a neighbouring Cd", "isotope": "35Cl", "quadrupole_coupling_size_MHz": 23.8, "highest_NQR_line_MHz": 11.9}, "Cl3": {"Vzz_1e21_V_per_m2": -11.0, "asymmetry": 0.05, "Vzz_axis": "along a", "isotope": "35Cl", "quadrupole_coupling_size_MHz": 21.7, "highest_NQR_line_MHz": 10.8}}}, "structure": {"cell": {"a": 16.786, "b": 11.295, "c": 5.699}, "sites": [["Cs", "4c", 0, 0.1254, 0.25], ["Cd", "8g", 0.2482, 0.3755, 0.25], ["In", "4c", 0, 0.6183, 0.25], ["Cl", "8g", 0.103, 0.3864, 0.25], ["Cl", "8g", 0.1071, 0.8616, 0.25], ["Cl", "8g", 0.2451, 0.1243, 0.25]], "relaxed_in": "r²SCAN+rVV10", "starting_structure": "a calculated one from the Alexandria database"}, "ground_state": {"method": "r²SCAN+rVV10", "program": "dft", "energy_above_hull_meV_per_atom": 67, "magnetic_order": "none"}, "notes_on_the_results": {"notes": ["By Löwdin's projections, Cl1's p orbital along the axis of Vzz holds 1.75 electrons, and the two across it 1.89 each on average; Cl2's p orbital along the axis of Vzz holds 1.75 electrons, and the two across it 1.89 each on average; Cl3's p orbital along the axis of Vzz holds 1.96 electrons, and the two across it 1.87 each on average. These counts move charge from anions to cations, so they compare only between sites with like neighbours, and to about 0.03 electron. In our tests an imbalance of under 0.2 electron followed the gradient poorly.", "Where the asymmetry is near 1, Vzz's sign and axis say little.", "The remaining notes are on the crystal's structure and ground state.", "The crystal's relaxation began in space group C2/c with 20 atoms in the primitive cell, and ended within 0.03 Å of the higher symmetry of space group Cmcm."]}, "run_times": {"this_property": ["r²SCAN+rVV10 single point with electric field gradients (20 atoms, 80 k-points): 17 s on 16 vCPUs (Intel Xeon).", "r²SCAN+rVV10 single point (20 atoms, 80 k-points): 30 s on 16 vCPUs (Intel Xeon).", "Together these used 13 vCPU-minutes."]}}